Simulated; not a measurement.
{"formula": "Sr2Mg3AgSn4", "space_group": "P-4m2", "property": "Mössbauer parameters", "of": {"nucleus": "119Sn"}, "method": {"name": "r²SCAN", "program": "dft", "known_error": "In our tests its isomer shifts missed 27 measured ones by 0.12 mm/s on average, and its splittings were typically a quarter off, and too large for tin(II)."}, "notes": ["The parameters are for atoms at rest. Velocities are for the γ ray of 23.87 keV. The splitting has the sign of eQVzz, for the excited level's tabulated quadrupole moment Q of −132 mb (Stone, IAEA, INDC(NDS)-0833, 2021). A site's number counts its element's sites in the structure's order.", "The isomer shift is against CaSnO₃ or SnO₂, from the density at the nucleus by a straight line that is fitted to the measured shifts of 27 sites. How well it ranks similar crystals hasn't been tested.", "Spin–orbit coupling is left out, which can move the gradients at and beside Sn. In our tests it moved some heavy elements' by next to nothing, and Bi's in Bi₂Se₃ by over half."], "structure": {"cell": {"a": 4.707, "c": 12.326}, "sites": [["Sr", "2g", 0, 0.5, 0.2375], ["Mg", "1a", 0, 0, 0], ["Mg", "2g", 0, 0.5, 0.6407], ["Ag", "1b", 0.5, 0.5, 0], ["Sn", "1c", 0.5, 0.5, 0.5], ["Sn", "1d", 0, 0, 0.5], ["Sn", "2g", 0, 0.5, 0.8648]], "relaxed_in": "r²SCAN", "starting_structure": "a calculated one from the Alexandria database"}, "values": {"sites": {"Sn1": {"isomer_shift_mm_per_s": 2.28, "quadrupole_splitting_mm_per_s": 1.6, "Vzz_1e21_V_per_m2": -19.2, "asymmetry": 0, "Vzz_axis": "along c"}, "Sn2": {"isomer_shift_mm_per_s": 2.28, "quadrupole_splitting_mm_per_s": 1.6, "Vzz_1e21_V_per_m2": -19.3, "asymmetry": 0, "Vzz_axis": "along c"}, "Sn3": {"isomer_shift_mm_per_s": 1.82, "quadrupole_splitting_mm_per_s": -0.63, "Vzz_1e21_V_per_m2": 7.61, "asymmetry": 0.04, "Vzz_axis": "at right angles to c"}}, "mean_isomer_shift_mm_per_s": 2.05}, "ground_state": {"method": "r²SCAN", "program": "dft", "energy_above_hull_meV_per_atom": 57, "magnetic_order": "none"}, "notes_on_the_results": {"notes": ["By Löwdin's projections, Sn1's valence shell holds 1.63 s and 3.25 p electrons, of which the p orbital along the axis of Vzz holds 1.34 electrons, and the two across it 0.95 each on average; Sn2's valence shell holds 1.63 s and 3.25 p electrons, of which the p orbital along the axis of Vzz holds 1.34 electrons, and the two across it 0.96 each on average; Sn3's valence shell holds 1.50 s and 3.78 p electrons, of which the p orbital along the axis of Vzz holds 1.17 electrons, and the two across it 1.30 each on average. These counts move charge from anions to cations, so they compare only between sites with like neighbours, and to about 0.03 electron. In our tests such counts followed large changes of a gradient, but not always those of about 10%. In a few test crystals an s electron was worth about +3.6 mm/s of shift, and a p electron −0.4."]}, "run_times": {"this_property": ["r²SCAN single point with electric field gradients, 2 runs (10 atoms): 16 s (726 k-points) and 25 s (1,568 k-points) on 16 vCPUs (AMD EPYC).", "r²SCAN single point (10 atoms, 324 k-points): 32 s on 4 vCPUs (AMD EPYC).", "Together these used 13 vCPU-minutes."]}}